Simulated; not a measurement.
{"formula": "Sc3Rh4Al", "space_group": "R-3m", "property": "optical response and colour of a metal", "method": {"name": "r²SCAN", "program": "dft", "known_error": "In our tests on 21 metals, its reflectance near 633 nm missed the measured one by 4 percentage points in the median, but by 19 to 28 in copper, TiN and AuAl₂, and in an earlier test by 38 in VN."}, "notes": ["The spectrum is that of independent particles, without local fields or spin–orbit coupling. The free electrons' damping isn't calculated, but taken as 0.1 eV. The transitions between bands are smeared by 0.1 eV, and their lifetimes, which would smooth peaks and dips, are left out.", "A reflectance is a flat surface's at normal incidence, and the colour is that of its mirror reflection in daylight. They and ε are means over polarisations. The film is free-standing and has that mean ε, and the sunlight is AM1.5G. The sphere is far smaller than the wavelength, and a value for a range is a mean over photon energy. The dip is the lowest clear local minimum from 390 to 750 nm, and its place is only rough.", "The lowest plasmon is taken as the first energy at which ε₁ rises through zero with an ε₂ under 2, or under 5 if that zero is sharp. The strongest peak of energy loss can lie far higher. Over 8 eV ε₁ often grazes zero, so the plasmon can be many eV wide, and another zero could have counted. Its energy hasn't been tested against measurement."], "values": {"unscreened_plasma_energy_of_free_electrons_eV": 2.66, "least_unscreened_plasma_energy_over_polarisations_eV": 2.61, "polarisation_of_plasmon_and_onset": "none, as they are those of the mean ε", "lowest_plasmon_eV": 12.8, "interband_onset_eV": null, "reflectance_percent": {"450 nm": 34, "550 nm": 44, "633 nm": 53, "650 nm": 55}, "permittivity_at_633_nm": {"ε1": -3.9, "ε2": 12}, "dip_in_reflectance": {"wavelength_nm": 410, "reflectance_percent": 32}, "interband_ε2": {"0.5 eV": 99, "0.75 eV": 75, "1 eV": 57, "1.25 eV": 25, "1.5 eV": 19, "2 eV": 12, "3 eV": 7.9, "5 eV": 16}, "plasmonic_quality_−ε1/ε2_at_633_nm": 0.31, "colour_CIELAB": {"L*": 73, "a*": 5, "b*": 13, "C*": 14}, "sunlight_absorbed_by_an_opaque_piece_percent": 42, "daylight_through_a_10_nm_film_percent": 40, "width_of_hyperbolic_range_eV": 0.0, "absorption_of_a_small_sphere_in_water_um2_per_um3": {"400 to 700 nm": 20, "700 to 1350 nm": 5.7}, "mean_interband_ε2_from_800_to_2500_nm": 51}, "structure": {"cell": {"a": 4.457, "c": 21.842}, "sites": [["Sc", "3a", 0, 0, 0], ["Sc", "6c", 0, 0, 0.2463], ["Rh", "6c", 0, 0, 0.126], ["Rh", "6c", 0, 0, 0.377], ["Al", "3b", 0, 0, 0.5]], "relaxed_in": "r²SCAN", "starting_structure": "a calculated one from the Alexandria database"}, "ground_state": {"method": "r²SCAN", "program": "dft", "energy_above_hull_meV_per_atom": 21, "magnetic_order": "none"}, "notes_on_the_results": {"notes": ["The free electrons' plasma energy is 2.66 eV (2.6 across c and 2.8 along c). The mean ε₁ first rises through zero at 0.17 eV, but with an ε₂ of 240 that is too damped to count as a plasmon. The lowest zero that is sharp, or has little loss, is the plasmon at 12.80 eV.", "Up to 8 eV, the mean ε₂ of the transitions between bands has a local peak of 18 at 4.7 eV. It is already over 1 at 0.3 eV, the lowest energy that is looked at, so no onset is given. A clear window, in which it stays under 1 just above the plasmon, is looked for only where the plasmon lies under 5 eV.", "At 633 nm, depending on the polarisation, it reflects 54% across c and 52% along c, a contrast of 2 points.", "Between 0.5 and 5 eV, a small sphere of it in water absorbs with its most prominent peak at 2.36 eV, where its cross-section for each volume is 24 μm² per μm³ and ε is 0.08 + 8.7i. By 5 eV that cross-section has risen further, to 34. The sphere's plasmon needs ε₁ near −3.5 and a small ε₂.", "From 0.3 eV, the lowest energy that is looked at, to 0.36 eV, ε₁ is negative for one polarisation and positive for another. But to count as hyperbolic it has to be larger in size than ε₂ in both, and no such range is 0.05 eV wide. Within that stretch it comes nearest at 0.33 eV, where ε is 13 + 173i across c and −10 + 186i along c."]}, "run_times": {"this_property": ["r²SCAN single point with independent-particle optics (8 atoms, 500 k-points, 74 empty bands): 63 min on 4 vCPUs (AMD EPYC)."]}}